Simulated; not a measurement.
{"formula": "Ce2CuInSe5", "space_group": "Pnma", "property": "a calculation that gave no result", "of": {"calculation": "relaxation and ground state"}, "method": {"name": "r²SCAN", "program": "dft"}, "structure": {"cell": {"a": 12.12, "b": 4.094, "c": 17.351}, "sites": [["Ce", "4c", 0.0243, 0.25, 0.1794], ["Ce", "4c", 0.3634, 0.25, 0.0944], ["Cu", "4c", 0.4207, 0.25, 0.4953], ["In", "4c", 0.3091, 0.25, 0.8606], ["Se", "4c", 0.0181, 0.25, 0.6956], ["Se", "4c", 0.099, 0.25, 0.9206], ["Se", "4c", 0.1067, 0.25, 0.4643], ["Se", "4c", 0.2632, 0.25, 0.268], ["Se", "4c", 0.3168, 0.25, 0.6137]], "relaxed_in": null, "starting_structure": "a calculated one from the Materials Project"}, "notes_on_the_results": {"notes": ["It was stopped before it finished."]}, "run_times": {"relaxation_and_ground_state": ["The learned potential PET-MAD, first guess at the structure, which DFT may not use (36 atoms): 15 s on 4 vCPUs (AMD EPYC).", "r²SCAN single point, 19 runs (spin-polarised): from 6.9 min (36 atoms, 48 k-points, light settings) to 29 min (72 atoms, 24 k-points, light settings) on 16 vCPUs (AMD EPYC), summing to 4.4 h.", "r²SCAN single point, 27 runs (36 atoms, 40 k-points, spin-polarised, light settings): 17 to 98 min each on 32 vCPUs, summing to 22 h.", "r²SCAN relaxation, 2 runs (36 atoms, spin-polarised): 6.5 min (24 k-points, 2 steps) and 17 min (60 k-points, 9 steps) on 16 vCPUs (AMD EPYC).", "r²SCAN relaxation (36 atoms, 60 k-points, spin-polarised, 8 steps): 2.0 h on 32 vCPUs (Intel Xeon).", "r²SCAN single point, with its SCF unconverged, 21 runs (36 atoms, 40 k-points, spin-polarised, light settings): 13 to 41 min each on 16 vCPUs, summing to 7.0 h.", "r²SCAN single point (36 atoms, 40 k-points, light settings): 18 s on 16 vCPUs (AMD EPYC).", "r²SCAN relaxation, with its SCF unconverged, 2 runs (spin-polarised): 11 min (36 atoms, 60 k-points) and 16 min (72 atoms, 12 k-points) on 16 vCPUs (AMD EPYC).", "Together these used 956 vCPU-hours."]}}